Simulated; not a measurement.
{"material": "amorphous Si₀.₈La₀.₂O₁.₉ on monolayer MoTe₂", "family": "amorphous insulators on monolayer channels", "design": {"channel": "MoTe2", "host": "Si", "guest": "La", "share": 0.2, "nitrogen": 0}, "what": "one cell of amorphous Si₀.₈La₀.₂O₁.₉", "formula": "La8O76Si32", "method": "Quenched from the melt with the learned potential PET-MAD, which also gave the vibrations, and relaxed with its cell in r²SCAN (our DFT code). The gap with vibrations is from one snapshot, so its difference from the gap at rest is noisy. A gap is at Γ. It passes over one filled level for every 20 anions, and up to as many empty ones that are spread over fewer than ten atoms. The optical permittivity is from r²SCAN in VASP.", "check_against_measurements": {"summary": "This method failed its check, against 20 barriers for holes by photoemission on MoS₂ and WS₂ of one or more layers. A change of insulator was 1.31 eV off (root mean square), where 0.5 was allowed and predicting no change gives 1.28. The values were 1.0 eV off, and the worst, one each of TiO₂ and ZnO, 2.5 eV. Three changes of channel on silica were 0.95 eV off, against 0.57. Six conduction edges by internal photoemission were from 0.4 eV too low to 1.4 eV too high. These figures are from before hydrogen was tethered to the anions in the melt. The channel's gap, which the barrier for electrons subtracts, is unchecked, as are the density, the permittivity and the bonds.", "properties": {}}, "caveats": ["By our own rule, a cell is partly crystallised if its cations' strongest Bragg peak is over half a perfect crystal's. Glassy ones have 0.15 to 0.4 of it, and some lie between.", "The hybrid's gaps of these glasses can miss those of real films by about 2 eV either way. Silica's is 9.9 eV against a measured 8.9 (Afanas'ev and Stesmans, 2000)."], "quench_ps": 13.8, "partly_crystallised": false, "density_g_cm3": 3.081, "optical_permittivity_zz": 2.484, "gap_ev": {"r2scan": 4.922, "hse06": 6.217, "dielectric_dependent_pbe0": 8.455, "dielectric_dependent_pbe0_with_vibrations": 8.265}, "cations": {"La": {"anions_around": 6.875, "median_bond_angstrom": 2.511}, "Si": {"anions_around": 4.031, "median_bond_angstrom": 1.626}}, "largest_force_left_ev_angstrom": 0.041, "structure_from_learned_potential": {"lattice_angstrom": [[12.039, 0.0, 0.0], [0.0, 12.039, 0.0], [0.0, 0.0, 12.039]], "sites_fractional": [["O", 0.5677, 0.0764, 0.019], ["O", 0.1719, 0.0237, 0.2972], ["O", 0.8992, 0.7371, 0.5128], ["O", 0.3619, 0.0439, 0.0938], ["O", 0.7391, 0.1211, 0.1446], ["O", 0.8854, 0.8256, 0.9246], ["O", 0.0115, 0.6805, 0.3346], ["Si", 0.1001, 0.211, 0.5593], ["O", 0.5532, 0.6421, 0.3039], ["O", 0.6283, 0.6868, 0.6999], ["O", 0.6874, 0.4927, 0.8748], ["O", 0.6675, 0.7694, 0.9064], ["O", 0.3169, 0.5356, 0.5871], ["O", 0.5014, 0.4281, 0.9704], ["Si", 0.0454, 0.2612, 0.0377], ["O", 0.2768, 0.808, 0.6608], ["Si", 0.5123, 0.9833, 0.3048], ["Si", 0.3, 0.0847, 0.7863], ["O", 0.0193, 0.4108, 0.3342], ["O", 0.2041, 0.0301, 0.709], ["O", 0.258, 0.2018, 0.8379], ["Si", 0.3201, 0.4569, 0.4769], ["Si", 0.1904, 0.3299, 0.1589], ["Si", 0.8172, 0.8197, 0.4429], ["Si", 0.2574, 0.9304, 0.3425], ["O", 0.6924, 0.3, 0.7546], ["Si", 0.5211, 0.3545, 0.0824], ["O", 0.0723, 0.89, 0.623], ["O", 0.5136, 0.0995, 0.2347], ["La", 0.9961, 0.9624, 0.9859], ["Si", 0.9819, 0.3452, 0.8204], ["Si", 0.9456, 0.7643, 0.2499], ["O", 0.2463, 0.8255, 0.2573], ["O", 0.3092, 0.9913, 0.8861], ["O", 0.5603, 0.8827, 0.2362], ["O", 0.9779, 0.34, 0.9551], ["La", 0.3092, 0.7489, 0.8556], ["O", 0.856, 0.308, 0.3881], ["O", 0.7189, 0.4917, 0.6598], ["O", 0.3693, 0.5247, 0.3722], ["Si", 0.6857, 0.0305, 0.4989], ["O", 0.7619, 0.1216, 0.4377], ["La", 0.81, 0.1138, 0.7473], ["O", 0.9979, 0.0035, 0.7968], ["O", 0.7103, 0.7499, 0.3988], ["La", 0.4433, 0.912, 0.6041], ["O", 0.3391, 0.3732, 0.7402], ["O", 0.1239, 0.7126, 0.5201], ["O", 0.5134, 0.6311, 0.8791], ["Si", 0.474, 0.1167, 0.1071], ["Si", 0.9502, 0.3059, 0.2805], ["Si", 0.7318, 0.2525, 0.1723], ["La", 0.6675, 0.7514, 0.1472], ["O", 0.0112, 0.1836, 0.3049], ["O", 0.0102, 0.135, 0.0437], ["O", 0.7679, 0.923, 0.5145], ["O", 0.6069, 0.5908, 0.0678], ["Si", 0.3671, 0.5027, 0.7063], ["O", 0.1983, 0.2485, 0.6414], ["O", 0.3152, 0.5798, 0.7982], ["Si", 0.0724, 0.0084, 0.688], ["Si", 0.0582, 0.4251, 0.4605], ["O", 0.7752, 0.1232, 0.9306], ["O", 0.4799, 0.8198, 0.7762], ["O", 0.251, 0.4443, 0.1708], ["O", 0.1823, 0.2782, 0.0328], ["Si", 0.1772, 0.8233, 0.5721], ["La", 0.5294, 0.2588, 0.6472], ["O", 0.0475, 0.3285, 0.1611], ["O", 0.1958, 0.9051, 0.0496], ["O", 0.9571, 0.2301, 0.7638], ["O", 0.6698, 0.269, 0.2936], ["O", 0.489, 0.4252, 0.1905], ["Si", 0.221, 0.3061, 0.7598], ["O", 0.635, 0.0786, 0.6132], ["La", 0.365, 0.5861, 0.1897], ["O", 0.1925, 0.4239, 0.4566], ["Si", 0.1765, 0.8012, 0.1423], ["O", 0.3845, 0.9707, 0.3501], ["O", 0.2201, 0.6894, 0.0892], ["Si", 0.7032, 0.0669, 0.0251], ["O", 0.4441, 0.2443, 0.0806], ["O", 0.4148, 0.3601, 0.4987], ["O", 0.6517, 0.3161, 0.085], ["O", 0.1146, 0.3804, 0.7945], ["O", 0.5057, 0.7835, 0.4859], ["Si", 0.7479, 0.4223, 0.7742], ["O", 0.8818, 0.4316, 0.7883], ["O", 0.0037, 0.5389, 0.5074], ["Si", 0.7629, 0.8681, 0.9002], ["O", 0.7326, 0.9327, 0.0243], ["Si", 0.5753, 0.7341, 0.8149], ["O", 0.576, 0.0023, 0.4244], ["O", 0.0425, 0.8198, 0.1677], ["O", 0.8886, 0.8585, 0.3338], ["O", 0.411, 0.0952, 0.7114], ["O", 0.5047, 0.4975, 0.6867], ["Si", 0.1411, 0.1535, 0.3225], ["Si", 0.0078, 0.6674, 0.4695], ["Si", 0.585, 0.7, 0.4208], ["Si", 0.3256, 0.9452, 0.0131], ["O", 0.6009, 0.5882, 0.5056], ["La", 0.5508, 0.4338, 0.3693], ["O", 0.0234, 0.3193, 0.5374], ["O", 0.397, 0.8347, 0.0087], ["O", 0.2354, 0.8949, 0.4711], ["O", 0.8487, 0.7135, 0.1777], ["O", 0.7403, 0.94, 0.7933], ["O", 0.2217, 0.234, 0.2497], ["Si", 0.5838, 0.5353, 0.9498], ["Si", 0.7397, 0.2514, 0.4122], ["O", 0.652, 0.3057, 0.4982], ["O", 0.17, 0.1718, 0.4516], ["Si", 0.6131, 0.5684, 0.6394], ["O", 0.0289, 0.1031, 0.6003], ["O", 0.8535, 0.305, 0.1816]]}, "structure_after_r2scan": {"lattice_angstrom": [[11.705, 0.324, 0.217], [0.324, 12.192, 0.176], [0.217, 0.176, 12.197]], "sites_fractional": [["O", 0.5712, 0.1002, 0.0122], ["O", 0.1745, 0.0206, 0.3001], ["O", 0.8973, 0.7361, 0.5135], ["O", 0.3614, 0.0548, 0.0777], ["O", 0.7404, 0.1132, 0.144], ["O", 0.8883, 0.8371, 0.9311], ["O", 0.0233, 0.6823, 0.3366], ["Si", 0.1068, 0.2115, 0.5547], ["O", 0.5522, 0.6463, 0.3063], ["O", 0.6281, 0.68, 0.6972], ["O", 0.6753, 0.4875, 0.875], ["O", 0.6755, 0.7675, 0.8914], ["O", 0.2898, 0.5248, 0.5956], ["O", 0.4896, 0.4422, 0.9874], ["Si", 0.0596, 0.2693, 0.0375], ["O", 0.2728, 0.7952, 0.6618], ["Si", 0.5178, 0.9884, 0.3067], ["Si", 0.2992, 0.0816, 0.7812], ["O", 0.0131, 0.4109, 0.3299], ["O", 0.2199, 0.0225, 0.6937], ["O", 0.241, 0.1946, 0.8297], ["Si", 0.3136, 0.4571, 0.483], ["Si", 0.1998, 0.3317, 0.1599], ["Si", 0.8114, 0.8157, 0.4412], ["Si", 0.2612, 0.922, 0.3418], ["O", 0.6892, 0.2936, 0.7638], ["Si", 0.5172, 0.3594, 0.092], ["O", 0.0719, 0.894, 0.6165], ["O", 0.5063, 0.0983, 0.2274], ["La", 0.9901, 0.9814, 0.9858], ["Si", 0.9781, 0.3425, 0.824], ["Si", 0.9497, 0.7634, 0.2517], ["O", 0.2531, 0.823, 0.2547], ["O", 0.3023, 0.99, 0.8816], ["O", 0.583, 0.8895, 0.2474], ["O", 0.9825, 0.345, 0.9568], ["La", 0.3098, 0.7443, 0.8663], ["O", 0.8506, 0.3098, 0.3816], ["O", 0.7082, 0.4791, 0.6592], ["O", 0.367, 0.5327, 0.3848], ["Si", 0.6848, 0.0338, 0.4965], ["O", 0.7709, 0.1148, 0.4314], ["La", 0.8144, 0.114, 0.7481], ["O", 0.0118, 0.002, 0.7958], ["O", 0.711, 0.7422, 0.4007], ["La", 0.427, 0.9107, 0.601], ["O", 0.3361, 0.3695, 0.7442], ["O", 0.1228, 0.7049, 0.5259], ["O", 0.5082, 0.64, 0.8801], ["Si", 0.4687, 0.1266, 0.103], ["Si", 0.9511, 0.3062, 0.2764], ["Si", 0.7321, 0.2435, 0.1717], ["La", 0.6713, 0.7496, 0.1485], ["O", 0.0166, 0.1856, 0.3068], ["O", 0.0364, 0.1434, 0.0445], ["O", 0.7563, 0.9168, 0.5116], ["O", 0.6022, 0.598, 0.0665], ["Si", 0.3505, 0.5017, 0.7113], ["O", 0.2048, 0.2514, 0.6323], ["O", 0.3002, 0.5784, 0.8049], ["Si", 0.0824, 0.0062, 0.6826], ["Si", 0.0538, 0.4222, 0.4528], ["O", 0.8033, 0.0982, 0.9412], ["O", 0.4777, 0.8233, 0.7716], ["O", 0.2526, 0.4444, 0.1806], ["O", 0.1978, 0.2937, 0.032], ["Si", 0.1758, 0.8123, 0.5717], ["La", 0.5269, 0.2553, 0.6479], ["O", 0.0519, 0.3309, 0.1608], ["O", 0.1986, 0.9156, 0.0546], ["O", 0.9588, 0.2254, 0.7795], ["O", 0.6665, 0.2589, 0.2929], ["O", 0.4934, 0.4273, 0.202], ["Si", 0.2169, 0.3034, 0.7515], ["O", 0.6426, 0.087, 0.6105], ["La", 0.3606, 0.5868, 0.1996], ["O", 0.1922, 0.4177, 0.4469], ["Si", 0.1822, 0.8097, 0.1415], ["O", 0.3875, 0.9644, 0.349], ["O", 0.23, 0.6999, 0.0845], ["Si", 0.7053, 0.0617, 0.0274], ["O", 0.4351, 0.2566, 0.0908], ["O", 0.4163, 0.3628, 0.5044], ["O", 0.651, 0.3121, 0.0856], ["O", 0.1068, 0.3817, 0.7829], ["O", 0.4998, 0.7868, 0.4846], ["Si", 0.7376, 0.4154, 0.7761], ["O", 0.8732, 0.4267, 0.7887], ["O", 0.0003, 0.5361, 0.5022], ["Si", 0.7608, 0.8711, 0.899], ["O", 0.7092, 0.9264, 0.0224], ["Si", 0.5776, 0.7361, 0.8097], ["O", 0.5705, 0.0194, 0.4256], ["O", 0.0445, 0.8245, 0.1697], ["O", 0.8844, 0.8562, 0.3323], ["O", 0.417, 0.0967, 0.7125], ["O", 0.4901, 0.5066, 0.6866], ["Si", 0.1498, 0.1511, 0.3219], ["Si", 0.01, 0.6643, 0.4699], ["Si", 0.5819, 0.6999, 0.4212], ["Si", 0.3292, 0.9519, 0.0084], ["O", 0.596, 0.5882, 0.5068], ["La", 0.5559, 0.4375, 0.3762], ["O", 0.0205, 0.3166, 0.5305], ["O", 0.4069, 0.842, 0.0066], ["O", 0.2382, 0.8789, 0.4677], ["O", 0.857, 0.7094, 0.1832], ["O", 0.7386, 0.9494, 0.7952], ["O", 0.2308, 0.2288, 0.2453], ["Si", 0.5756, 0.5414, 0.955], ["Si", 0.74, 0.2436, 0.4073], ["O", 0.6517, 0.2992, 0.4962], ["O", 0.1804, 0.1672, 0.4487], ["Si", 0.6043, 0.5668, 0.6393], ["O", 0.0346, 0.1088, 0.6039], ["O", 0.8554, 0.2935, 0.1789]]}, "run_times": ["r²SCAN and HSE06 on the channel in our DFT code, 2 runs (3 to 12 atoms): 17 to 235 s each on 16 vCPUs (AMD EPYC, Intel Xeon).", "melt, quench and vibrations of the glass with PET-MAD, 6 runs (116 atoms): 2,178 to 2,872 s each on 4 vCPUs (AMD EPYC).", "r²SCAN relaxation of the glass in our DFT code, 6 runs (116 atoms): 149 to 492 s each on 16 vCPUs (AMD EPYC).", "levels of the glass in our DFT code, once with HSE06 and twice with dielectric-dependent PBE0, 6 runs (116 atoms): 288 to 485 s each on 16 vCPUs (AMD EPYC, Intel Xeon).", "melt and quench of the film with PET-MAD, 16 runs (157 atoms): 2,256 to 3,420 s each on 4 vCPUs (AMD EPYC).", "relaxation of the sheet on the film with PET-MAD and D3, 16 runs (193 atoms): 603 to 2,028 s each on 4 vCPUs (AMD EPYC).", "r²SCAN+rVV10 relaxation of the stack in our DFT code, 16 runs (193 atoms): 109 to 345 s each on 16 vCPUs (AMD EPYC, Intel Xeon)."]}